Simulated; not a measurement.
{"formula": "Hf2Ir3Al", "space_group": "P6_3/mmc", "property": "relaxed structure and formation energy", "method": {"name": "r²SCAN", "program": "dft", "known_error": "On alloys and other crystals with few anions or none in our tests, it missed measured formation enthalpies by 0.05 eV per atom and volumes by 1.5% on average. Its competing phases and elements may have used any of our builds. Put on one zero, their energies agreed within 0.13 meV per atom in nine of ten, but about one magnetic run in fifty ended in another state."}, "notes": ["A learned potential took the relaxation's first steps, and DFT finished it. No distortion of lower symmetry was looked for, except any that an order of spins or orbitals brings, so the crystal may be unstable against one.", "The values with spin–orbit coupling rest on a further run, with no atom moved. All the others leave it out.", "The hull is built from a list of measured and predicted phases of these elements, in the same method. Most of those were relaxed by a learned potential and then loosely by DFT, which in a few left the potential's cell as it was.", "In our tests the cohesive energies of 22 transition metals missed by 0.4 eV per atom on average, and a compound carries its elements' errors in proportion.", "The states at the Fermi level are averaged over about 0.1 eV.", "The formation energy is relative to hcp Hf, fcc Ir and fcc Al.", "Our list of phases has no other structure of this formula, so none was compared."], "values": {"formation_energy_eV_per_atom": -0.975, "energy_above_hull_meV_per_atom": 87, "cohesive_energy_eV_per_atom": 7.26, "band_gap_eV": 0.0, "states_at_fermi_level_per_eV_per_atom": 0.66, "unenhanced_sommerfeld_coefficient_mJ_per_K2_per_mol_of_atoms": 1.55, "density_g_per_cm3": 16.3, "volume_Å3_per_atom": 16.31, "magnetic_order": "none", "formation_energy_with_spin_orbit_eV_per_atom": -0.982, "band_gap_with_spin_orbit_eV": 0.0, "states_at_fermi_level_with_spin_orbit_per_eV_per_atom": 0.67, "dimensions_of_bonding": 3, "is_polar": false, "nearest_neighbours_Å": {"Ir–Al": 2.51, "Hf–Ir": 2.84}, "neighbours": {"Hf": "9 Ir (3 at 2.84 and 6 at 3.08 Å), 4 Hf (1 at 3.01 and 3 at 3.23 Å) and 3 Al at 3.14 Å", "Ir": "2 Al at 2.51 Å, 4 Ir (2 at 2.64 and 2 at 2.74 Å) and 6 Hf (2 at 2.84 and 4 at 3.08 Å) [icosahedron]", "Al": "6 Ir at 2.51 Å and 6 Hf at 3.14 Å [icosahedron]"}, "shortest_distances_of_other_pairs_Å": {"Al–Al": 3.9}, "lowest_mixture_of_other_formulas": [{"formula": "Ir2HfAl", "space_group": "I4/mmm", "share_of_atoms": 0.667, "formation_energy_eV_per_atom": -1.067, "structure_is_from": "OQMD"}, {"formula": "HfIr", "space_group": "Cmcm", "share_of_atoms": 0.333, "formation_energy_eV_per_atom": -1.053, "structure_is_by_analogy": true}], "energy_above_that_mixture_meV_per_atom": 87}, "structure": {"cell": {"a": 5.379, "c": 7.808}, "sites": [["Hf", "4f", "1/3", "2/3", 0.057], ["Ir", "6h", 0.8304, 0.6608, 0.25], ["Al", "2a", 0, 0, 0]], "relaxed_in": "r²SCAN", "before_relaxation": {"source": "a calculated one from the Open Quantum Materials Database", "space_group": "P6_3/mmc", "cell": {"a": 5.404, "c": 7.864}, "sites": [["Hf", "4f", "1/3", "2/3", 0.057], ["Ir", "6h", 0.8303, 0.6606, 0.25], ["Al", "2a", 0, 0, 0]]}}, "notes_on_the_results": {"notes": ["No lower state came from starting with parallel or opposed spins."]}, "run_times": {"relaxation_and_ground_state": ["The learned potential PET-MAD, first guess at the structure, which DFT may not use (12 atoms): 15 s on 4 vCPUs (AMD EPYC).", "r²SCAN single point, 10 runs (12 atoms): from 9 s (245 k-points, light settings) to 43 s (245 k-points, spin-polarised, light settings) on 4 vCPUs (Intel Xeon), summing to 4.0 min.", "r²SCAN single point, 2 runs (24 atoms, 120 k-points, spin-polarised, light settings): 44 to 97 s each on 16 vCPUs (Intel Xeon).", "r²SCAN relaxation (12 atoms, 245 k-points, 5 steps): 10 s on 16 vCPUs (Intel Xeon).", "r²SCAN single point with band energies (12 atoms, 320 k-points, bands at 109 k-points): 13 s on 16 vCPUs (Intel Xeon).", "r²SCAN single point with density of states (12 atoms, 144 k-points, 1,152-point k-mesh for the density of states): 21 s on 4 vCPUs (Intel Xeon).", "r²SCAN+SOC single point with density of states (12 atoms, 144 k-points, 1,152-point k-mesh for the density of states): 34 s on 16 vCPUs (Intel Xeon).", "Together these used 71 vCPU-minutes."]}}